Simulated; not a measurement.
{"formula": "La2Ir3AuAs4", "space_group": "P-4m2", "property": "Mössbauer parameters", "of": {"nucleus": "193Ir"}, "method": {"name": "r²SCAN", "program": "dft", "known_error": "These runs use the DFT code's usual PAW data, as the ground state did."}, "notes": ["The hyperfine field rests on the calculated magnetic order, leaves out its orbital and dipolar parts, which can be as large, and isn't given as a value. It has hardly been tested at this nucleus, and may be several times off.", "Spin–orbit coupling is left out, which can move the gradients at and beside Ir and Au. In our tests it moved some heavy elements' by next to nothing, and Bi's in Bi₂Se₃ by over half.", "The gradients are those of the magnetic state, whose order, uneven filling of the orbitals or slight distortion can give a site a gradient or an asymmetry that the structure's symmetry forbids."], "caution": "The crystal's structure or ground state is in some doubt; see the notes after the results.", "structure": {"cell": {"a": 4.433, "c": 9.863}, "sites": [["La", "2g", 0, 0.5, 0.2552], ["Ir", "1a", 0, 0, 0], ["Ir", "2g", 0, 0.5, 0.6103], ["Au", "1b", 0.5, 0.5, 0], ["As", "1c", 0.5, 0.5, 0.5], ["As", "1d", 0, 0, 0.5], ["As", "2g", 0, 0.5, 0.8588]], "relaxed_in": "r²SCAN", "starting_structure": "a calculated one from the Alexandria database"}, "values": {"sites": {"Ir1": {"isomer_shift_mm_per_s": -1.32, "quadrupole_splitting_mm_per_s": -2.25, "Vzz_1e21_V_per_m2": -14.6, "asymmetry": 0, "Vzz_axis": "along c", "contact_hyperfine_field_T": null}, "Ir2": {"isomer_shift_mm_per_s": 0.13, "quadrupole_splitting_mm_per_s": -1.18, "Vzz_1e21_V_per_m2": -7.59, "asymmetry": 0.16, "Vzz_axis": "along c (towards a neighbouring As)", "contact_hyperfine_field_T": null}}, "mean_isomer_shift_mm_per_s": -0.36}, "ground_state": {"method": "r²SCAN", "program": "dft", "energy_above_hull_meV_per_atom": 88, "magnetic_order": "ferromagnetic", "kind_of_order_is_decided_in_this_method": false}, "notes_on_the_results": {"notes": ["The parameters are for atoms at rest. Velocities are for the γ ray of 73 keV. The splitting has the sign of eQVzz, for the ground level's tabulated quadrupole moment Q of +751 mb (Stone, IAEA, INDC(NDS)-0833, 2021). A site's number counts its element's sites in the structure's order.", "At Ir1 the calculation gives a contact hyperfine field of −1.8 T, counted as positive along the crystal's net spin moment.", "At Ir2 the calculation gives a contact hyperfine field of +0.8 T, counted as positive along the crystal's net spin moment.", "By Löwdin's projections in the DFT code, Ir1's d orbitals hold 8.20 electrons, and dxy + dx²−y² − (dxz + dyz)/2 − dz² is −0.02, with z along the axis of Vzz; Ir2's d orbitals hold 8.07 electrons, and dxy + dx²−y² − (dxz + dyz)/2 − dz² is −0.14, with z along the axis of Vzz. These counts move charge from anions to cations, so they compare only between sites with like neighbours, and to about 0.03 electron. A positive imbalance makes Vzz more positive, but uneven p orbitals, which aren't counted, often outweigh it.", "The isomer shift is against Ir metal, from the density at the nucleus by a straight line that is fitted to the measured shifts of 7 sites. So few sites make the known error itself unsure, and five of them are complex ions, which we calculated in salts of our own choice.", "The remaining notes are on the crystal's structure and ground state.", "The magnetic order is undecided, since the lowest states are too close to rank with confidence. DFT often gives a metal weak moments that the real one lacks, so this one's may not be real."]}, "run_times": {"this_property": ["r²SCAN single point with electric field gradients (10 atoms, 2,028 k-points, spin-polarised): 5.1 min on 16 vCPUs (Intel Xeon).", "r²SCAN single point with electric field gradients on a coarser k-mesh as a check (10 atoms, 968 k-points, spin-polarised): 6.7 min on 4 vCPUs (Intel Xeon).", "r²SCAN single point (10 atoms, 512 k-points, spin-polarised): 39 s on 16 vCPUs (AMD EPYC).", "Together these used 2.0 vCPU-hours."]}}